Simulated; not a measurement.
{"formula": "KOsF6", "space_group": "R-3", "property": "effective masses", "method": {"name": "r²SCAN without spin–orbit coupling or phonons, as the bare bands' conductivity masses, averaged over each edge's carriers at 300 K", "program": "The DFT code and BoltzTraP2 26.3.1", "known_error": "We have no test on magnets or on bands as narrow as its electrons' and holes', whose masses depend strongly on the functional, and whose real carriers often hop as small polarons."}, "notes": ["A carrier's mass is the harmonic mean over directions.", "The distance to the next band is the least at one k-point, among the states within 0.1 eV of the edge.", "Spin–orbit coupling on its heavy atoms can change the masses markedly.", "The moments are held in their order, which a real crystal may have lost at 300 K. Another order, even of nearly the same energy, can halve or double a heavy mass.", "Values are capped at 50 mₑ. A heavier mass is only rough, and the interpolation's noise can make it far too light.", "The remaining notes are on the crystal's structure and ground state.", "With spin–orbit coupling a gap in r²SCAN is usually too narrow, so it needn't be nearer the real one than the gap without.", "The magnetic orders were compared without spin–orbit coupling, which is strong on Os, and can change which is lowest.", "r²SCAN can choose the wrong magnetic order, or give one to a crystal that really has none."], "caution": "Some of these results are doubtful; see the notes after them.", "structure": {"cell": {"a": 7.423, "c": 7.359}, "sites": [["K", "3a", 0, 0, 0], ["Os", "3b", 0, 0, 0.5], ["F", "18f", 0.0627, 0.2284, 0.6529]], "relaxed_in": "r²SCAN", "starting_structure": "a measured one from the Crystallography Open Database"}, "values": {"electron_mass_mₑ": "over 50", "electron_masses_by_direction_mₑ": {"in the ab plane": "over 50", "along c": "over 50"}, "electron_density_of_states_mass_mₑ": "over 50", "distance_to_the_next_conduction_band_of_its_spin_eV": 0.01, "hole_mass_mₑ": "over 50", "hole_masses_by_direction_mₑ": {"in the ab plane": "over 50", "along c": "over 50"}, "hole_density_of_states_mass_mₑ": 46, "effective_density_of_valence_states_at_300_K_per_cm3": 7.8e+21, "distance_to_the_next_valence_band_of_its_spin_eV": 0.0}, "ground_state": {"method": "r²SCAN", "program": "dft", "energy_above_hull_meV_per_atom": 0, "magnetic_order": "antiferromagnetic"}, "notes_on_the_results": {"notes": ["Electrons: 230 mₑ in the ab plane and 150 along c, with a harmonic mean of 200. Their density-of-states mass, with all bands and valleys, is 57 mₑ. At the edge's own wavevector, the next band of its spin lies 0.02 eV higher. Among the states within 0.1 eV of the edge, that vertical distance falls to about 0.01 eV.", "Holes: 110 mₑ in the ab plane and 93 along c, with a harmonic mean of 110. Their density-of-states mass, with all bands and valleys, is 45.8 mₑ. At the edge's own wavevector, the next band of its spin lies 0.04 eV lower. Among the states within 0.1 eV of the edge, that vertical distance falls to zero.", "The gap of these bands, 2.26 eV, is well under HSE06's, 3.81, so their edges may be other states than the real ones, or have other shapes.", "The magnetic cell is twice as large as the crystal's primitive cell. That folds the bands, so the next band can be the same one, brought from another wavevector.", "The interpolation failed our checks on a uniform k-mesh of 343 points, so these masses are from one of 640, with any finer points near the band edges.", "The remaining notes are on the crystal's structure and ground state.", "Without a U, the gap in r²SCAN of a compound with moments on an open d shell can be several times too narrow."]}, "run_times": {"this_property": ["r²SCAN single point with band energies, 8 runs (16 atoms, 162 k-points, spin-polarised): from 11 s (bands at 60 k-points) to 42 s (bands at 320 k-points) on 16 vCPUs (AMD EPYC), summing to 3.6 min.", "BoltzTraP2, band interpolation and Boltzmann transport, 2 runs (16 atoms, 12 bands): 5 s (126 irreducible k-points) and 6 s (60 irreducible k-points) on 4 vCPUs (Intel Xeon).", "Together these used 59 vCPU-minutes."]}}